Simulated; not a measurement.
{"formula": "BiTaO4", "space_group": "P-1", "property": "spin–orbit splittings at the band edges", "method": {"name": "r²SCAN with spin–orbit coupling", "program": "dft", "known_error": "In our tests on 11 semiconductors with no atom heavier than tellurium, r²SCAN's split-off energies were typically 5% under the measured ones (in Carrier and Wei, arXiv:cond-mat/0403409), while its gaps are usually too narrow, and its spin splittings have had only one test against measurement (Sakano et al., arXiv:1205.3005)."}, "notes": ["The bands, and so the gap, were made self-consistent with spin–orbit coupling, with no atom moved.", "The crystal has an inversion, which with time reversal keeps every level twofold, so no band's spins are split.", "Coordinates of k are in the reciprocal axes of the conventional cell.", "The remaining notes are on the crystal's structure and ground state.", "A real form can lie above another if it is made at high pressure or temperature. DFT can also misrank two forms, as r²SCAN puts rutile above anatase, and hcp Co above bcc.", "With spin–orbit coupling a gap in r²SCAN is usually too narrow, so it needn't be nearer the real one than the gap without."], "caution": "The crystal's structure or ground state is in some doubt; see the notes after the results.", "values": {"r²SCAN_gap_without_the_coupling_eV": 3.39, "r²SCAN_gap_with_the_coupling_eV": 3.04, "valence_top_at": "zone-boundary point k = (0, 0.5, 0)", "conduction_bottom_at": "near k = (0.13, 0.46, −0.07)", "valence_spin_splitting_meV": 0, "valence_spin_splitting_coefficient_α_eV_Å": 0, "conduction_spin_splitting_meV": 0, "conduction_spin_splitting_coefficient_α_eV_Å": 0}, "measured": ["Measured: band gap 2.77 eV (powder, UV-visible diffuse reflectance).", "Measured: band gap 3.06 eV (powder, UV-vis diffuse reflectance)."], "structure": {"cell": {"a": 5.59, "b": 7.693, "c": 7.806, "alpha": 102.67, "beta": 90.16, "gamma": 93.49}, "sites": [["Bi", "2i", 0.2138, 0.1666, 0.384], ["Bi", "2i", 0.2675, 0.1188, 0.8786], ["Ta", "2i", 0.2584, 0.6749, 0.3097], ["Ta", "2i", 0.2753, 0.6569, 0.8084], ["O", "2i", 0.0448, 0.8478, 0.8551], ["O", "2i", 0.063, 0.8929, 0.327], ["O", "2i", 0.0576, 0.4556, 0.781], ["O", "2i", 0.2073, 0.6704, 0.5493], ["O", "2i", 0.3408, 0.6837, 0.0531], ["O", "2i", 0.4253, 0.4521, 0.2705], ["O", "2i", 0.4559, 0.1663, 0.6359], ["O", "2i", 0.4896, 0.1059, 0.1785]], "relaxed_in": "r²SCAN", "starting_structure": "a calculated one from the Materials Project"}, "ground_state": {"method": "r²SCAN", "program": "dft", "energy_above_hull_meV_per_atom": 9, "magnetic_order": "none"}, "notes_on_the_results": {"notes": ["Without the coupling, neither edge is a threefold level that lies clear of the other bands, so no split-off energy is given.", "The remaining notes are on the crystal's structure and ground state.", "The crystal lies 9 meV per atom above another structure of this formula, a measured one (COD 1532721) in space group Pnna.", "Without spin–orbit coupling, a wide gap in r²SCAN of an oxide of Bi is typically within about 10% of the measured edge of absorption."]}, "run_times": {"this_property": ["r²SCAN+SOC single point with band energies (24 atoms, 36 k-points, with a search for the band edges): 23 min on 16 vCPUs (Intel Xeon)."]}}